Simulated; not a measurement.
{"formula": "TlBi2CrO6", "space_group": "R3", "property": "refractive index and optical absorption", "method": {"name": "r²SCAN+U by independent particles, moved to HSE06's gap, without excitons, local fields, phonons or spin–orbit coupling", "program": "dft", "known_error": "We have no test on magnets, and in our tests on 54 other crystals with direct gaps over 1.2 eV, it missed the refractive index measured below the gap by 3% on average."}, "notes": ["In a magnet one shift for all transitions is crude, and those within an ion's own shell, which colour many such crystals, are missing. If p, d or f levels of Tl and Bi form a band edge, spin–orbit coupling mixes them, which can brighten a weak or forbidden transition, though not one that parity forbids, and can shrink the spread between polarisations.", "Spin–orbit coupling, which is left out, narrows the band gap by an estimated 0.05 eV, and may move the onsets by as much.", "The onsets share the error of HSE06's gap. In our tests on 44 magnetic insulators of 3d metals, HSE06 missed the measured gap, mostly an edge of absorption, by 0.7 eV on average, and was usually too wide.", "Coordinates of k are in the reciprocal axes of the conventional cell.", "The remaining notes are on the crystal's structure and ground state.", "In our tests on oxides, the gap in r²SCAN with a U missed measured ones by 0.5 eV on average, and was about as often too wide as too narrow.", "r²SCAN+U can choose the wrong magnetic order, or give one to a crystal that really has none."], "caution": "The crystal's structure or ground state is in some doubt; see the notes after the results.", "structure": {"cell": {"a": 5.791, "c": 14.228}, "sites": [["Bi", "3a", 0, 0, 0], ["Bi", "3a", 0, 0, 0.4932], ["Tl", "3a", 0, 0, 0.2243], ["Cr", "3a", 0, 0, 0.7089], ["O", "9b", 0.0988, 0.3874, 0.2814], ["O", "9b", 0.0842, 0.7416, 0.7744]], "relaxed_in": "r²SCAN+U (U = 1 eV on Cr)", "starting_structure": "a guess, made by putting other elements into a known structure and scaling its cell"}, "values": {"refractive_index_at_long_wavelengths": 2.44, "electronic_permittivity": 5.96, "refractive_index_at_589_nm": 2.59, "refractive_index_at_589_nm_by_polarisation": {"across c": 2.62, "along c": 2.53}, "birefringence_at_long_wavelengths": 0.074, "birefringence_at_589_nm": 0.089, "abbe_number": null, "onset_of_direct_absorption_at_1_per_μm_eV": 2.66, "onset_above_band_gap_eV": 0.33, "onset_of_direct_absorption_at_10_per_μm_eV": 3.47, "direct_absorption_at_589_nm_per_μm": 0, "efficiency_of_an_ideal_solar_cell_0.5_μm_thick_by_direct_absorption_percent": 10.5}, "ground_state": {"method": "r²SCAN+U", "program": "dft", "energy_above_hull_meV_per_atom": 97, "magnetic_order": "ferromagnetic", "kind_of_order_is_decided_in_this_method": false}, "notes_on_the_results": {"notes": ["Every transition is moved up by 0.95 eV, which makes the least direct gap 2.33 eV, as in HSE06. That is also its band gap.", "The transition across r²SCAN+U's least direct gap, at the zone-boundary point k = (0, 0.5, 1), is weak: its Kane energy 2|p|²/m is 0.07 eV, as a mean over polarisations (0.06 across c and 0.10 along c). The first transition at that point whose mean Kane energy is 1 eV or more lies 2.09 eV higher.", "Direct absorption that is under 1 per μm, but can still matter in a thick piece, begins at the least direct gap of 2.33 eV.", "Some polarisation reaches 1 per μm at 2.51 eV, and at 2.74 eV all of them do, a spread of 0.23 eV. By axis, it is first reached at 2.74 eV across c and 2.51 eV along c.", "Up to 9 eV, the mean ε₂, smoothed by 0.1 eV, has peaks of 3.2 at 4.0 eV and 9.2 at 6.8 eV.", "The mean index rises by 0.1420 from 656 to 486 nm, for an Abbe number of 11.2, which doesn't count, since the crystal absorbs at or near those wavelengths.", "Sunlight (AM1.5G) offers 8.5 mA/cm² above the band gap of 2.33 eV, of which a film 500 nm thick on a mirror, with no reflection at its front, absorbs 5.7. With only the radiative loss of a perfect absorber with that gap, a film's efficiency would be 10.5%.", "The remaining notes are on the crystal's structure and ground state.", "The magnetic order is undecided, since the lowest states are too close to rank with confidence.", "The gap depends on the order: in r²SCAN+U and on the same k-points, another state, with opposed spins and no net moment, has a gap that is 0.25 eV wider."]}, "run_times": {"this_property": ["HSE06 single point (10 atoms, 4×4×4 k-mesh, spin-polarised): 27 s on 16 vCPUs (Intel Xeon).", "r²SCAN+U single point with independent-particle optics (10 atoms, 400 k-points, 84 bands, k·p interpolation between the k-points, spin-polarised): 63 s on 16 vCPUs (Intel Xeon).", "r²SCAN+U single point with independent-particle optics (10 atoms, 400 k-points, 1 k-point for the optics, 19 empty bands, spin-polarised): 25 s on 16 vCPUs (Intel Xeon).", "Together these used 31 vCPU-minutes."]}}